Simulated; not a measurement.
{"formula": "KCu3P3O8F6", "space_group": "C2/c", "property": "magnetic ground state among collinear orders", "method": {"name": "r²SCAN", "program": "dft", "known_error": "On insulators without a U in our tests, it told rightly whether a magnet has a net moment or is an antiferromagnet in 124 of 135, missed measured ordered moments by 0.4 μB on average, and gave an order to 9 of 22 that really have none. Its competing phases and elements may have used any of our builds. Put on one zero, their energies agreed within 0.13 meV per atom in nine of ten, but about one magnetic run in fifty ended in another state."}, "notes": ["The moments are spins alone, and a site's is that within a sphere whose radius is about 0.4 of its atom's shortest bond.", "A label such as Cu1 counts that element's sites, in the structure's order."], "caution": "Some of these results are doubtful; see the notes after them.", "values": {"magnetic_order": "ferromagnetic", "kind_of_order_is_decided_in_this_method": false, "net_moment_μB_per_formula_unit": 3.0, "magnetisation_T": 0.13, "site_moments_μB": {"Cu1": 0.73, "Cu2": 0.76, "O1": 0.03, "O2": 0.06, "O3": 0.09, "O4": 0.05, "F3": 0.07}, "list_of_orders": [{"order": "parallel spins", "energy_meV_per_magnetic_atom": 0}, {"order": "spins opposed in none of the Cu1–Cu2 pairs at 2.87 Å, none at 3.65 Å and all of the Cu2–Cu2 pairs at 6.07 Å", "energy_meV_per_magnetic_atom": 0.1}, {"order": "spins opposed in half of the Cu1–Cu2 pairs at 2.87 Å, none at 3.65 Å and half of the Cu2–Cu2 pairs at 6.07 Å", "energy_meV_per_magnetic_atom": 0.6}, {"order": "spins opposed in all of the Cu1–Cu2 pairs at 2.87 Å, none at 3.65 Å and none of the Cu2–Cu2 pairs at 6.07 Å", "energy_meV_per_magnetic_atom": 1.7}]}, "structure": {"cell": {"a": 18.95, "b": 7.672, "c": 7.739, "beta": 102.45}, "sites": [["K", "4e", 0, 0.1753, 0.25], ["Cu", "4c", 0.25, 0.25, 0], ["Cu", "8f", 0.1638, 0.4714, 0.3167], ["P", "4e", 0, 0.6264, 0.25], ["P", "8f", 0.1733, 0.1766, 0.5914], ["O", "8f", 0.0611, 0.4727, 0.7082], ["O", "8f", 0.1318, 0.2691, 0.4288], ["O", "8f", 0.1947, 0.2945, 0.7533], ["O", "8f", 0.2336, 0.06, 0.5634], ["F", "8f", 0.0269, 0.2391, 0.9007], ["F", "8f", 0.1137, 0.0505, 0.6378], ["F", "8f", 0.171, 0.3472, 0.0727]], "relaxed_in": "r²SCAN", "starting_structure": "a calculated one from the Materials Project"}, "ground_state": {"method": "r²SCAN", "program": "dft", "energy_above_hull_meV_per_atom": 22}, "notes_on_the_results": {"notes": ["By their coarse meshes of k-points, the list's energies can be several meV off.", "The magnetic order is undecided, since the lowest states are too close to rank with confidence. One of them has opposed spins and no net moment, and the values are for another.", "This is the lowest state found from 21 collinear starts. The list's distances and energies, per Cu, are from rougher runs with fewer k-points, on the structure relaxed from parallel spins. With the full k-points, and relaxed only where that promised a gain, the best other state lies 0.1 meV per Cu higher. In the rougher runs, an opposed order at +1.8 meV per Cu has a gap in r²SCAN that is 0.18 eV wider than parallel spins'. The list leaves out further states, from +1.4 up.", "Without a U, the gap in r²SCAN of a compound with moments on an open d shell can be several times too narrow."]}}